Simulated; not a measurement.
{"formula": "NiPt5Ga2", "space_group": "Pbam", "property": "a calculation that gave no result", "of": {"calculation": "magnetocrystalline anisotropy", "settings": {"functional": "r2SCAN", "self-consistent": false}}, "method": {"name": "magnetocrystalline anisotropy, for the crystal as relaxed in r²SCAN", "program": "dft"}, "notes": ["The remaining notes are on the crystal's structure and ground state.", "r²SCAN can give a metal moments that are too large, or that the real one lacks, and can choose the wrong order."], "structure": {"cell": {"a": 5.443, "b": 10.865, "c": 3.896}, "sites": [["Ni", "2a", 0, 0, 0], ["Pt", "2c", 0, 0.5, 0], ["Pt", "4g", 0.0406, 0.2386, 0], ["Pt", "4h", 0.2293, 0.8838, 0.5], ["Ga", "4h", 0.2306, 0.6259, 0.5]], "relaxed_in": "r²SCAN", "starting_structure": "a calculated one from the Alexandria database"}, "ground_state": {"method": "r²SCAN", "program": "dft", "energy_above_hull_meV_per_atom": 12, "magnetic_order": "ferromagnetic"}, "notes_on_the_results": {"notes": ["The anisotropy is not settled, since spin–orbit coupling cants the spins or mixes the levels too strongly for second variation to hold. Second variation gives K = 3.46 MJ/m³, which isn't given as a value. Spin–orbit coupling is added to the collinear state by second variation. In r²SCAN the spin moments within atomic spheres are Ni 0.91, Pt1 0.12, Pt2 0.12, Pt3 0.13 μB. The net spin moment gives μ₀M = 0.14 T. The finest k-mesh has 5,832 points, with 131 empty bands and a smearing of 0.1 eV."]}, "run_times": {"this_calculation": ["r²SCAN single point with force-theorem magnetic anisotropy, 3 runs (16 atoms, 216 k-points, spin-polarised): from 2.9 min to 32 min (5,832-point k-mesh for the non-self-consistent bands) on 16 vCPUs (Intel Xeon), summing to 43 min.", "pymatgen, Ewald sums of magnetic dipoles: 2 s on 4 vCPUs (Intel Xeon).", "Together these used 11 vCPU-hours."]}}